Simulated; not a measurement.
{"formula": "LiEu3SiO4Cl3", "space_group": "Pmna", "property": "Bader charges", "method": {"name": "r²SCAN, with Bader's analysis of the density", "program": "our DFT code", "known_error": "In our tests on over 100 crystals, our DFT code's and VASP's mean charges of an element differed by 0.01 e in the median, and by about 0.3 e at most, in perchlorates, where our DFT code's match a calculation with all the electrons."}, "notes": ["A Bader charge is not an oxidation state: in a salt it's usually smaller, and in an alloy it also counts how the atoms share the space.", "Our own script averages the atoms' charges, and gives any maximum of the density on a bond between two like atoms of a non-metal or metalloid to those atoms.", "The remaining notes are on the crystal's structure and ground state.", "r²SCAN can make the volume of a compound of divalent Eu 5% too small.", "r²SCAN puts europium's filled 4f states too high, so the real gap may be much wider than r²SCAN's.", "r²SCAN can choose the wrong magnetic order, or give one to a crystal that really has none."], "values": {"mean_charges_e": {"Li": 0.91, "Eu": 1.61, "Si": 3.29, "O": -1.62, "Cl": -0.84}, "mean_basin_volumes_Å3": {"Li": 3.7, "Eu": 19.2, "Si": 2.8, "O": 16.2, "Cl": 30.9}}, "structure": {"cell": {"a": 9.404, "b": 6.969, "c": 13.546}, "sites": [["Li", "2a", 0, 0, 0], ["Li", "2b", 0.5, 0, 0], ["Eu", "4f", 0.2408, 0.5, 0], ["Eu", "4g", 0.25, 0.1684, 0.25], ["Eu", "4h", 0, 0.2774, 0.6907], ["Si", "4h", 0, 0.2931, 0.3885], ["O", "4h", 0, 0.078, 0.341], ["O", "4h", 0, 0.2765, 0.5084], ["O", "8i", 0.1391, 0.4128, 0.3504], ["Cl", "4h", 0, 0.2998, 0.1071], ["Cl", "8i", 0.1834, 0.1653, 0.8742]], "relaxed_in": "r²SCAN", "starting_structure": "a measured one from the Crystallography Open Database"}, "ground_state": {"method": "r²SCAN", "program": "our DFT code", "energy_above_hull_meV_per_atom": 1, "magnetic_order": "ferromagnetic"}, "run_times": {"this_property": ["Our DFT code, r²SCAN single point with Bader charges (48 atoms, 48 k-points, spin-polarised): 94 s on 16 vCPUs (AMD EPYC)."]}}